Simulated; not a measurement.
{"material": "amorphous Si₅₀B₃₀K₂₀ oxide", "nominal_atomic_percent": {"B": 11.76, "K": 7.84, "O": 60.78, "Si": 19.61}, "how_its_cells_were_made": "The learned potential PET-MAD-S 1.6 cooled 6 melts of about 102 atoms (starting temperature 3900 to 4300 K) at 110 to 120 K/ps, with its pressure corrected to DFT's, to 45% of their starting temperature, and then to 300 K in a few ps. VASP, in r²SCAN+rVV10 without spin, then relaxed each glass's atoms and volume at 0 K. Springs kept the hot anions from pairing. So fast a quench leaves more disorder than a real glass has, and the composition may really crystallise or unmix.", "cell": "Number 3 of 6. One cell's values scatter about the glass's.", "atoms_in_the_cell": {"B": 12, "K": 8, "O": 62, "Si": 20}, "structure": {"method": "A learned potential's quench, last relaxed in r²SCAN+rVV10 by our DFT code.", "cubic_cell_side_angstrom": 11.337, "positions_angstrom": {"B": [[7.89, 8.96, 6.64], [1.73, 1.45, 5.31], [2.68, 11.06, 3.9], [4.2, 6.47, 0.93], [0.28, 5.14, 2.77], [7.09, 2.48, 8.63], [10.07, 5.78, 8.41], [10.36, 3.61, 9.4], [2.22, 8.67, 3.56], [1.91, 6.85, 2.17], [9.89, 9.67, 5.58], [9.86, 7.78, 7.02]], "K": [[8.05, 1.05, 5.31], [3.64, 4.75, 8.76], [6.45, 9.11, 0.23], [6.85, 5.45, 6.28], [10.25, 9.92, 1.18], [10.14, 2.52, 1.08], [1.55, 7.83, 6.98], [10.5, 4.21, 5.82]], "O": [[1.55, 1.57, 2.29], [10.03, 8.73, 8.16], [9.77, 1.11, 7.25], [6.47, 2.01, 7.53], [8.79, 8.52, 10.96], [3.81, 0.32, 3.45], [1.19, 5.71, 1.93], [6.36, 4.87, 3.67], [0.33, 10.7, 7.63], [8.47, 4.37, 2.16], [10.44, 5.69, 3.19], [6.83, 3.71, 9.21], [5.1, 9.93, 4.86], [0.62, 9.56, 9.89], [10.5, 8.5, 5.83], [10.7, 2.24, 9.43], [7.87, 6.82, 2.83], [3.71, 0.63, 0.8], [2.26, 2.52, 4.66], [5.41, 6.35, 1.74], [1.31, 0.09, 0.15], [6.83, 2.46, 2.65], [8.39, 7.72, 6.81], [10.49, 6.53, 7.24], [9.85, 11.07, 9.51], [1.33, 7.81, 2.99], [3.71, 5.18, 0.36], [4.84, 3.85, 6.39], [2.49, 0.15, 9.21], [4.91, 2.87, 0.31], [3.86, 1.72, 7.59], [2.07, 0.15, 5.06], [2.34, 2.76, 0.16], [2.85, 7.23, 9.01], [8.55, 9.87, 5.82], [0.6, 3.86, 3.2], [8.33, 3.47, 4.7], [9.67, 6.38, 0.86], [8.08, 1.68, 9.18], [6.36, 0.67, 0.74], [5.67, 7.39, 4.21], [5.15, 8.59, 9.18], [6.46, 0.04, 3.28], [4.67, 8.11, 6.58], [8.67, 5.22, 8.15], [9.3, 3.9, 10.26], [3.27, 3.57, 2.44], [6.79, 9.46, 7.27], [10.57, 10.86, 5.25], [3.12, 8.2, 4.5], [3.15, 7.09, 1.75], [0.67, 1.64, 6.15], [3.09, 9.4, 10.68], [10.12, 6.51, 9.64], [10.91, 4.49, 8.55], [4.54, 7.32, 11.18], [5.33, 1.25, 5.4], [4.45, 10.56, 7.69], [2.13, 9.99, 3.26], [7.7, 6.02, 10.5], [4.98, 0.83, 9.84], [8.72, 0.61, 1.98]], "Si": [[5.27, 9.16, 7.7], [1.92, 10.43, 10.31], [11.05, 0.38, 6.55], [8.06, 4.75, 9.57], [9.57, 1.19, 8.88], [6.27, 6.37, 3.05], [5.02, 1.26, 0.07], [3.77, 8.03, 9.98], [10.8, 9.92, 8.82], [9.08, 5.87, 2.24], [1.96, 2.93, 3.13], [7.21, 0.96, 2.13], [3.96, 0.46, 8.6], [7.52, 3.74, 3.38], [3.59, 3.68, 0.82], [5.08, 2.34, 6.65], [5.2, 0.11, 4.27], [9.07, 6.99, 10.77], [2.22, 1.25, 0.82], [4.67, 8.39, 4.98]]}}, "density": {"method": "The volume that VASP's r²SCAN+rVV10 gave after the learned potential's quench.", "known_error": "It was 4% from the measured density (root mean square) in 45 oxide glasses and dense films.", "g_per_cm3": 2.27}, "thermal_conductivity": {"method": "Calculated by the harmonic theory of Allen and Feldman, in r²SCAN+rVV10 without spin, by our plane-wave PAW DFT code. That relaxed the cell's atoms again at its volume, to 0.003 eV/Å, and found its force constants by perturbation theory, at 500 eV and Γ. They were interpolated to 4×4×4 wavevectors, with the long-ranged forces of the Born charges. A mode's diffusivity sums its couplings to the others by the heat flux, and we gave that sum's delta function a Gaussian's standard deviation of 1.5 meV, which is four spacings of the lower half of the modes. The modes have Bose–Einstein statistics, and the structure is frozen at every temperature. Anharmonicity, the long free paths of sound waves, any electrons' heat and a film's interfaces are left out.", "known_error": "It usually reads low, and it failed its check on films. For about 55 bulk oxide glasses at room temperature, it gave a median 0.8 of the measured value, and 0.65 to 1.1 for eight in ten. About a quarter of those were measured as diffusivities, which we multiplied by our own heat capacities. For 19 oxide and nitride films the median was 0.8 too, but that range was 0.5 to 1.6, and it predicted the changes between one laboratory's films no better than assuming none. In–Zn and In–Ga–Zn oxides read 0.45 to 0.75, and no oxide of Hf or Zr could be checked. Other temperatures are nearly unchecked, and the cold values can be much lower still, as Si₃N₄'s was at 100 K.", "at_300_k_w_per_m_k": 0.639, "along_x_y_and_z_at_300_k_w_per_m_k": [0.501, 0.794, 0.621], "by_temperature_w_per_m_k": {"100 K": 0.341, "150 K": 0.452, "200 K": 0.533, "250 K": 0.592, "300 K": 0.639, "400 K": 0.704, "500 K": 0.747, "600 K": 0.775}}, "dielectric_response": {"method": "Perturbation theory in r²SCAN+rVV10 by our DFT code, on a shifted 2×2×2 mesh, with the ions' part from the harmonic modes at Γ. One soft mode can dominate that part in a cell.", "known_error": "These weren't themselves checked against measurements. In 356 oxide cells both constants were a median 2% above those of a method in VASP, whose static constant erred by about 25% against measured oxides. That one was 1.6 to 1.8 times too high for five of nine films with much La or Zr, and only 0.4 to 0.6 of the four highest measured constants, those of Nb₂O₅, SrTa₂O₆, LaLuO₃ and a bismuth borate.", "electronic_dielectric_constant": 2.22, "static_dielectric_constant": 5.77, "mean_born_charges_e": {"B": 2.21, "K": 1.18, "O": -1.57, "Si": 3.06}}, "run_times": ["r²SCAN+rVV10 relaxation, perturbation theory with a field and Allen–Feldman sums in our DFT code (102 atoms): 456 s on 16 vCPUs (AMD EPYC)."]}